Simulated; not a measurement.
{"formula": "ScNi4Cu8", "space_group": "I4/mmm", "property": "plasma frequency and Fermi velocity", "method": {"name": "r²SCAN", "program": "The DFT code and BoltzTraP2 26.3.1", "known_error": "In our tests on 28 metals, its plasma frequencies missed the measured ones by 13% in the median and were mostly too high, most of all in the magnets Fe and FeSn, at 1.7 and 2.6 times the measured."}, "notes": ["BoltzTraP2 interpolated the bands from 847 irreducible k-points. The sums over the Fermi surface are at 300 K, without spin–orbit coupling. The plasma frequency is Drude's, unscreened. All electrons are taken to have one mean free path λ, which isn't calculated. Correlations that make electrons heavier are left out."], "structure": {"cell": {"a": 8.166, "c": 4.72}, "sites": [["Sc", "2a", 0, 0, 0], ["Ni", "8f", 0.25, 0.25, 0.25], ["Cu", "8i", 0.3493, 0, 0], ["Cu", "8j", 0.2821, 0.5, 0]], "relaxed_in": "r²SCAN", "starting_structure": "a calculated one from the Alexandria database"}, "values": {"plasma_frequency_eV": 3.98, "rms_fermi_velocity_1e5_m_per_s": 3.91, "resistivity_times_mean_free_path_1e-16_ohm_m2": 13.2, "lowest_plasma_frequency_eV": 3.97, "highest_plasma_frequency_eV": 3.99, "resistivity_times_mean_free_path_along_best_axis_1e-16_ohm_m2": 12.7, "resistivity_times_mean_free_path_along_worst_axis_1e-16_ohm_m2": 13.4}, "ground_state": {"method": "r²SCAN", "program": "dft", "energy_above_hull_meV_per_atom": 68, "magnetic_order": "none"}, "notes_on_the_results": {"notes": ["The plasma frequency is 3.99 eV in the ab plane and 3.97 along c, with a root mean square of 3.98. On their own k-mesh, these sums have 0.48 states per eV and atom at the Fermi level.", "The resistivity times λ is 13.4 × 10⁻¹⁶ Ω m² in the ab plane and 12.7 along c, with a harmonic mean of 13.2."]}, "run_times": {"this_property": ["r²SCAN single point with band energies (13 atoms, 320 k-points, bands at 60 k-points): 38 s on 4 vCPUs (Intel Xeon).", "r²SCAN single point with band energies, 7 runs (13 atoms, 320 k-points): from 15 s (bands at 134 k-points) to 49 s (bands at 320 k-points) on 16 vCPUs, summing to 2.9 min.", "BoltzTraP2, band interpolation and Boltzmann transport, 4 runs (13 atoms, 9 bands): from 4 s (60 irreducible k-points) to 9 s (847 irreducible k-points) on 4 vCPUs (AMD EPYC), summing to 25 s.", "Together these used 50 vCPU-minutes."]}}